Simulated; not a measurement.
{"formula": "BaSrCuO4", "space_group": "I4mm", "property": "relaxed structure and formation energy", "method": {"name": "r²SCAN", "program": "dft", "known_error": "On oxides and halides in our tests, it missed measured formation enthalpies by 0.07 eV per atom and volumes by 1% on average. Its competing phases and elements may have used any of our builds. Put on one zero, their energies agreed within 0.13 meV per atom in nine of ten, but about one magnetic run in fifty ended in another state."}, "notes": ["A learned potential took the relaxation's first steps, and DFT finished it. No distortion of lower symmetry was looked for, except any that an order of spins or orbitals brings, so the crystal may be unstable against one.", "The hull is built from a list of measured and predicted phases of these elements, in the same method. Most of those were relaxed by a learned potential and then loosely by DFT, which in a few left the potential's cell as it was.", "In our tests the cohesive energies of 22 transition metals missed by 0.4 eV per atom on average, and a compound carries its elements' errors in proportion.", "The states at the Fermi level are averaged over about 0.1 eV.", "A label such as O1 counts that element's sites, in the structure's order.", "The formation energy is relative to bcc Ba, fcc Sr (ferromagnetic in r²SCAN, unlike the real metal; the moments lower that metal by about 8 meV per Sr atom), fcc Cu and O₂ molecules.", "Our list of phases has no other structure of this formula, so none was compared."], "caution": "Some of these results are doubtful; see the notes after them.", "values": {"formation_energy_eV_per_atom": -1.964, "energy_above_hull_meV_per_atom": 72, "cohesive_energy_eV_per_atom": 4.69, "band_gap_eV": 0.0, "states_at_fermi_level_per_eV_per_atom": 0.22, "unenhanced_sommerfeld_coefficient_mJ_per_K2_per_mol_of_atoms": 0.52, "density_g_per_cm3": 6.0, "volume_Å3_per_atom": 13.93, "magnetic_order": "none", "dimensions_of_bonding": 3, "is_polar": true, "nearest_neighbours_Å": {"Cu–O": 1.89, "Sr–O": 2.57, "Ba–O": 2.59}, "neighbours": {"Ba": "9 O (1 at 2.59, 4 at 2.73 and 4 at 2.78 Å)", "Sr": "9 O (4 at 2.57, 1 at 2.65 and 4 at 2.79 Å)", "Cu": "6 O (1 at 1.89, 1 at 1.92 and 4 at 1.97 Å) [CuO₆ octahedron]", "O1": "1 Cu at 1.92 Å, 1 Sr at 2.65 Å and 4 Ba at 2.78 Å", "O2": "1 Cu at 1.89 Å, 1 Ba at 2.59 Å and 4 Sr at 2.79 Å", "O3": "2 Cu at 1.97 Å (176° apart), 2 Sr at 2.57 Å and 2 Ba at 2.73 Å"}, "shortest_distances_of_other_pairs_Å": {"Sr–Cu": 3.27, "Ba–Cu": 3.32, "Ba–Sr": 3.55, "Ba–Ba": 3.93, "Sr–Sr": 3.93, "Cu–Cu": 3.93}, "lowest_mixture_of_other_formulas": [{"formula": "Sr4Cu2O7", "space_group": "P2_1/c", "share_of_atoms": 0.464, "formation_energy_eV_per_atom": -2.198, "structure_is_from": "the Materials Project"}, {"formula": "BaO2", "space_group": "I4/mmm", "share_of_atoms": 0.214, "formation_energy_eV_per_atom": -2.087, "structure_is_from": "the Materials Project"}, {"formula": "BaCu2O4", "space_group": "Cmmm", "share_of_atoms": 0.167, "formation_energy_eV_per_atom": -1.446, "structure_is_from": "our own calculations"}, {"formula": "Ba4Cu2O7", "space_group": "P2_1/c", "share_of_atoms": 0.155, "formation_energy_eV_per_atom": -2.115, "structure_is_by_analogy": true}], "energy_above_that_mixture_meV_per_atom": 72}, "structure": {"cell": {"a": 3.934, "c": 12.598}, "sites": [["Ba", "2a", 0, 0, 0], ["Sr", "2a", 0, 0, 0.2816], ["Cu", "2a", 0, 0, 0.6445], ["O", "2a", 0, 0, 0.4917], ["O", "2a", 0, 0, 0.7945], ["O", "4b", 0, 0.5, 0.1505]], "relaxed_in": "r²SCAN", "before_relaxation": {"source": "a calculated one from the Alexandria database", "space_group": "I4mm", "cell": {"a": 3.995, "c": 12.714}, "sites": [["Ba", "2a", 0, 0, 0], ["Sr", "2a", 0, 0, 0.2806], ["Cu", "2a", 0, 0, 0.6423], ["O", "2a", 0, 0, 0.4885], ["O", "2a", 0, 0, 0.7943], ["O", "4b", 0, 0.5, 0.1513]]}}, "notes_on_the_results": {"notes": ["Through its 9 O, Ba shares faces with 4 Ba, 1 Sr and 4 Cu, edges with 4 Sr, and corners with 4 Ba, 4 Sr and 1 Cu. Through its 9 O, Sr shares faces with 1 Ba, 4 Sr and 4 Cu, edges with 4 Ba, and corners with 4 Ba, 4 Sr and 1 Cu. Through its 6 O, Cu shares faces with 4 Ba and 4 Sr, and corners with 1 Ba, 1 Sr and 4 Cu (Cu–O–Cu 176°).", "No lower state came from starting with parallel or opposed spins.", "By the formula's charges, there are holes on its Cu or its anions, which r²SCAN may spread too far. So the real crystal may have moments or a gap, as most other salts with such holes do in our calculations."]}, "run_times": {"relaxation_and_ground_state": ["The learned potential PET-MAD, first guess at the structure, which DFT may not use (7 atoms): 8 s on 4 vCPUs (AMD EPYC).", "r²SCAN single point, 10 runs: from 9 s (7 atoms, 288 k-points, light settings) to 35 s (14 atoms, 144 k-points, spin-polarised, light settings) on 4 vCPUs (Intel Xeon), summing to 3.7 min.", "r²SCAN single point, 2 runs (14 atoms, 144 k-points, spin-polarised, light settings): 14 to 19 s each on 16 vCPUs (Intel Xeon).", "r²SCAN relaxation (7 atoms, 400 k-points, 5 steps): 24 s on 4 vCPUs (Intel Xeon).", "r²SCAN single point with band energies (7 atoms, 512 k-points, bands at 210 k-points): 30 s on 4 vCPUs (Intel Xeon).", "Together these used 28 vCPU-minutes."]}}